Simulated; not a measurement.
{"material": "amorphous SiO₂/largely crystalline HfO₂ with an oxide layer of 75% Sm and 25% Ti", "family": "dipole layers between amorphous silica and largely crystalline hafnia", "design": {"dopant": "Ti", "codopant": "Sm", "share": 75}, "added_cations_1e14_per_cm2": {"Sm": 5.44, "Ti": 1.81}, "method": "Learned potentials made this structure. NEP89 quenched the two films, and PET-MAD relaxed them, and then, with every mass set to 25 u, melted the middle of the stack at 5000 K, held it at 3200 K for 4.5 ps, cooled it to 1400 K in 9 ps and then to 100 K, and relaxed it. r²SCAN in our DFT code at 500 eV (PAW, Γ point, dipole correction) then relaxed it for up to 12 steps, towards 0.12 eV/Å. Atoms tagged 0 stayed where the potentials put them, and those tagged 2 moved as one body. The undoped stacks' and crystalline oxides' values were calculated beforehand in our DFT code, with the same PAW files. A threshold shift is the vacuum step of a blank, which is the same stack with a layer of HfO₂, less this stack's. The learned potential is poor for open 4f shells, so it melted Y in place of Sm, and only the DFT relaxation tells the two apart. There Sm is trivalent, with its 4f electrons held in the core, so their levels are left out of the gap.", "check_against_measurements": "This method missed its check: for six elements, differences between mean shifts were 0.32 V off, where 0.25 was allowed and predicting no change gives 0.44. That supports a large change's direction, and not its size. The other quantities are unchecked. No measured shift was compared for Sm. Measured with Ti alone, in other stacks: about +0.25 V for 1 nm of its oxide (Maeng et al., Applied Physics Letters 96, 082905, 2010).", "limits": "There is no silicon channel, gate metal or fixed charge, and the layer was put at the interface by hand. The potentials have no explicit long-range electrostatics. PET-MAD's energies favour large dipoles more than r²SCAN's do, so it probably exaggerates differences between layers. The slab's free faces can set its gap. The melt's height is fixed by an assumed volume for each oxide, which the added thickness mostly repeats.", "note": "This is one small glass. Its step scatters from glass to glass by 0.6 to 1.2 V, depending on the layer, so only the mean of many is a prediction. A state's shares are as our DFT code divides it among the atoms, and another division would give other shares.", "caution": "Some of these results are doubtful; see the notes after them.", "zero_of_the_shifts": "The blank only adds HfO₂ to HfO₂, which should shift nothing, yet its vacuum step lies 0.26 ± 0.05 V from that of the stack with no layer, for an unknown cause. So the zero of these shifts is unsure by about that much, and those from the blank were mostly more negative than the measured ones.", "threshold_shift_of_all_cells_V": {"mean": -0.375, "standard_error": 0.073, "cells": 128, "mean_from_the_stack_with_no_layer": -0.11}, "r2SCAN": {"vacuum_step_hafnia_less_silica_eV": -1.536, "slab_gap_eV": 4.059, "highest_filled_state_shares": {"O": 0.94, "Si": 0.01, "Hf": 0.02, "Sm": 0.01, "Ti": 0.01}, "lowest_empty_state_shares": {"O": 0.19, "Si": 0.02, "Hf": 0.01, "Sm": 0.01, "Ti": 0.77}, "threshold_shift_V": -0.241, "largest_force_left_eV_per_angstrom": 0.114, "dopants": {"Sm": {"effective_coordination_number": 5.98, "oxygen_bond_angstrom": 2.371, "share_of_its_oxygens_on_Si": 0.43, "share_of_its_oxygens_on_Hf": 0.6}, "Ti": {"effective_coordination_number": 3.85, "oxygen_bond_angstrom": 1.844, "share_of_its_oxygens_on_Si": 0.56, "share_of_its_oxygens_on_Hf": 0.33}}, "Si_O_Si_bridges": 42, "oxygens_on_one_Si": 12, "O_O_bonds": 0}, "structure_from_the_learned_potentials": {"cell_angstrom": [10.5, 10.5, 30.0], "elements": "O O Si O Si Si Si O O O O Si O O O O O O O Si O Si O Si O Si Si O O Si O Si O O O O O Si O O Si O Si Si O O Si O O O O Si Si O O O Si O Si O O O O O O O O Si O Si Si O O O O O Hf O O Hf Hf Hf O O Hf O O O O O Hf O O Hf Hf Hf Hf O O O O O Hf O Hf O O O Hf O O O O O O O Hf Hf Hf Hf Hf O Hf Hf O O O O O O Hf O O Hf O O O Hf O O Hf O O O O O O O Sm O Ti O Sm O Sm Sm Sm O O O O O O Ti Sm", "tags": "101011100100100101101010100100100100001110111010000001001110011101100010112121111111211222211212121111211221211222221111112121111111211112211111111111111111111111111", "positions_angstrom": [[3.688, 1.252, 10.137], [4.858, 1.587, 7.819], [4.967, 6.892, 9.747], [4.294, 5.002, 6.898], [0.923, 3.609, 11.614], [3.478, 1.784, 11.637], [3.83, 0.161, 14.097], [9.667, 4.363, 6.302], [8.791, 8.791, 8.445], [1.914, 2.296, 11.702], [9.619, 6.216, 7.965], [8.195, 3.984, 6.923], [4.103, 6.107, 10.883], [8.882, 0.385, 5.351], [7.023, 5.058, 6.567], [10.476, 3.583, 10.263], [2.601, 3.229, 6.086], [4.585, 2.804, 12.122], [8.192, 2.451, 10.956], [2.325, 1.642, 6.187], [3.736, 9.05, 14.274], [7.65, 1.052, 6.196], [6.104, 9.183, 16.339], [9.894, 7.629, 8.702], [6.19, 8.557, 13.21], [5.708, 5.776, 7.154], [1.197, 8.036, 6.426], [9.662, 6.179, 12.796], [0.794, 8.129, 8.023], [0.125, 5.529, 6.872], [5.81, 8.063, 10.517], [8.999, 10.402, 8.451], [2.305, 1.253, 7.79], [2.515, 7.212, 12.798], [0.942, 1.291, 5.444], [7.701, 0.554, 7.748], [5.988, 5.991, 8.742], [3.509, 1.893, 8.697], [7.14, 10.284, 11.37], [8.117, 7.823, 11.72], [3.067, 5.839, 12.137], [0.524, 9.231, 5.573], [6.727, 8.718, 11.701], [6.266, 1.893, 14.727], [0.033, 3.27, 12.917], [8.339, 3.732, 8.52], [2.307, 8.209, 14.069], [3.242, 3.494, 8.706], [4.696, 9.592, 7.263], [5.389, 7.23, 6.493], [7.774, 2.646, 6.144], [4.857, 0.524, 6.561], [4.173, 8.086, 7.17], [8.433, 5.102, 10.814], [3.883, 7.493, 8.664], [3.593, 0.827, 5.578], [8.85, 3.678, 10.062], [2.729, 0.893, 15.036], [9.073, 6.537, 11.349], [1.544, 5.079, 7.532], [6.196, 0.616, 5.663], [9.365, 0.559, 12.593], [3.771, 5.038, 13.343], [10.066, 7.209, 10.256], [0.556, 6.672, 5.805], [9.265, 0.383, 9.95], [1.812, 4.955, 11.57], [10.387, 0.167, 5.931], [2.803, 8.039, 6.31], [2.924, 4.26, 7.301], [8.446, 0.809, 11.299], [10.269, 0.291, 7.541], [4.988, 2.764, 21.327], [8.457, 1.032, 21.792], [6.067, 4.481, 22.826], [7.553, 0.627, 18.252], [1.793, 6.227, 23.802], [5.017, 6.113, 21.042], [7.176, 4.926, 18.055], [0.165, 3.581, 16.697], [8.583, 6.036, 16.581], [6.067, 9.812, 18.177], [7.445, 2.797, 20.04], [8.444, 7.908, 21.907], [9.478, 0.978, 23.58], [0.502, 0.749, 20.422], [1.521, 2.589, 18.073], [6.066, 0.98, 22.833], [8.264, 2.728, 23.927], [3.122, 7.979, 23.764], [6.955, 6.233, 22.207], [1.793, 6.653, 18.015], [10.115, 6.049, 20.216], [1.793, 9.724, 23.806], [4.014, 8.026, 21.908], [6.956, 2.729, 22.208], [3.001, 5.934, 16.547], [8.262, 6.223, 23.923], [7.498, 6.256, 20.202], [9.06, 2.5, 17.884], [8.735, 7.6, 17.955], [2.442, 4.502, 20.217], [9.48, 4.479, 23.567], [3.053, 1.055, 19.981], [9.078, 1.178, 19.715], [3.118, 0.976, 23.753], [0.041, 2.72, 22.864], [0.4, 8.365, 19.751], [6.956, 9.73, 22.211], [8.433, 4.475, 21.827], [2.621, 6.282, 21.975], [8.261, 9.724, 23.933], [0.04, 6.226, 22.867], [0.04, 9.724, 22.875], [6.065, 7.98, 22.834], [0.753, 4.474, 24.64], [3.916, 4.44, 21.883], [4.074, 0.994, 21.908], [8.942, 7.894, 19.893], [8.809, 4.52, 19.647], [5.693, 6.113, 19.016], [5.55, 7.991, 18.799], [9.478, 7.979, 23.576], [1.864, 9.8, 19.907], [3.12, 4.48, 23.752], [9.923, 10.381, 18.228], [10.487, 1.795, 15.628], [2.622, 9.751, 21.955], [10.073, 6.957, 15.703], [5.314, 3.143, 15.234], [9.061, 0.711, 16.633], [5.051, 9.756, 21.279], [0.752, 0.979, 24.649], [1.557, 2.592, 20.082], [7.497, 7.083, 15.168], [5.339, 0.613, 14.373], [4.997, 0.992, 17.889], [1.792, 2.726, 23.8], [0.751, 7.973, 24.647], [7.698, 9.572, 20.199], [1.597, 6.395, 19.967], [2.947, 7.994, 20.167], [10.114, 3.061, 20.142], [2.575, 2.686, 21.966], [3.34, 0.46, 12.576], [7.293, 1.536, 15.907], [9.046, 4.324, 15.517], [4.722, 6.7, 15.602], [6.656, 2.638, 17.817], [9.873, 4.991, 17.91], [5.848, 7.926, 15.004], [2.112, 7.544, 15.533], [0.428, 8.418, 17.147], [6.999, 2.541, 13.465], [9.36, 8.113, 14.042], [0.695, 1.008, 13.661], [8.549, 4.154, 13.403], [4.276, 5.249, 17.996], [1.042, 9.175, 13.728], [2.157, 9.798, 17.923], [1.835, 4.439, 16.034], [6.563, 5.107, 13.105], [9.588, 9.633, 15.59], [5.29, 3.999, 13.438], [2.93, 1.154, 17.235]]}, "structure_after_r2SCAN": {"cell_angstrom": [10.5, 10.5, 30.0], "elements": "O O Si O Si Si Si O O O O Si O O O O O O O Si O Si O Si O Si Si O O Si O Si O O O O O Si O O Si O Si Si O O Si O O O O Si Si O O O Si O Si O O O O O O O O Si O Si Si O O O O O Hf O O Hf Hf Hf O O Hf O O O O O Hf O O Hf Hf Hf Hf O O O O O Hf O Hf O O O Hf O O O O O O O Hf Hf Hf Hf Hf O Hf Hf O O O O O O Hf O O Hf O O O Hf O O Hf O O O O O O O Sm O Ti O Sm O Sm Sm Sm O O O O O O Ti Sm", "tags": "101011100100100101101010100100100100001110111010000001001110011101100010112121111111211222211212121111211221211222221111112121111111211112211111111111111111111111111", "positions_angstrom": [[3.69, 1.274, 10.134], [4.858, 1.587, 7.819], [4.929, 6.862, 9.74], [4.294, 5.002, 6.898], [0.852, 3.668, 11.544], [3.381, 1.89, 11.581], [3.721, 0.259, 14.035], [9.667, 4.363, 6.302], [8.791, 8.791, 8.445], [1.808, 2.341, 11.594], [9.619, 6.216, 7.965], [8.195, 3.984, 6.923], [4.069, 6.03, 10.842], [8.882, 0.385, 5.351], [7.023, 5.058, 6.567], [10.43, 3.642, 10.189], [2.601, 3.229, 6.086], [4.374, 3.025, 12.051], [8.14, 2.494, 10.928], [2.325, 1.642, 6.187], [3.686, 9.139, 14.15], [7.65, 1.052, 6.196], [6.129, 9.482, 16.273], [9.894, 7.629, 8.702], [6.312, 8.819, 13.137], [5.708, 5.776, 7.154], [1.197, 8.036, 6.426], [9.474, 6.39, 12.783], [0.794, 8.129, 8.023], [0.125, 5.529, 6.872], [5.639, 8.098, 10.524], [8.999, 10.402, 8.451], [2.305, 1.253, 7.79], [2.481, 7.368, 12.575], [0.942, 1.291, 5.444], [7.701, 0.554, 7.748], [5.988, 5.991, 8.742], [3.509, 1.893, 8.697], [6.987, 10.384, 11.105], [8.015, 7.936, 11.439], [2.98, 5.912, 12.074], [0.524, 9.231, 5.573], [6.641, 8.837, 11.558], [6.114, 2.052, 14.648], [-0.078, 3.359, 12.824], [8.339, 3.732, 8.52], [2.23, 8.304, 13.88], [3.242, 3.494, 8.706], [4.696, 9.592, 7.263], [5.389, 7.23, 6.493], [7.774, 2.646, 6.144], [4.857, 0.524, 6.561], [4.173, 8.086, 7.17], [8.395, 5.153, 10.801], [3.883, 7.493, 8.664], [3.593, 0.827, 5.578], [8.812, 3.721, 10.053], [2.595, 0.966, 14.947], [8.995, 6.633, 11.282], [1.544, 5.079, 7.532], [6.196, 0.616, 5.663], [9.096, 0.478, 12.578], [3.605, 5.215, 13.392], [10.092, 7.216, 10.248], [0.556, 6.672, 5.805], [9.266, 0.422, 9.939], [1.724, 5.021, 11.539], [10.387, 0.167, 5.931], [2.803, 8.039, 6.31], [2.924, 4.26, 7.301], [8.329, 0.843, 11.21], [10.269, 0.291, 7.541], [4.841, 3.162, 21.184], [8.292, 1.381, 21.625], [5.912, 4.88, 22.674], [7.485, 1.018, 18.138], [1.638, 6.626, 23.651], [4.868, 6.518, 20.907], [7.107, 5.346, 17.923], [0.068, 3.96, 16.628], [8.477, 6.405, 16.465], [6.041, 10.126, 18.14], [7.307, 3.215, 19.923], [8.307, 8.333, 21.749], [9.323, 1.378, 23.429], [0.357, 1.157, 20.326], [1.334, 2.984, 18.023], [5.911, 1.38, 22.681], [8.109, 3.128, 23.775], [2.967, 8.378, 23.612], [6.8, 6.632, 22.056], [1.794, 6.943, 17.902], [9.957, 6.465, 20.09], [1.638, 10.124, 23.654], [3.861, 8.43, 21.76], [6.801, 3.129, 22.056], [2.964, 6.149, 16.467], [8.107, 6.622, 23.771], [7.34, 6.663, 20.058], [8.953, 2.903, 17.764], [8.59, 8.004, 17.809], [2.297, 4.904, 20.099], [9.324, 4.878, 23.416], [2.901, 1.475, 19.852], [8.969, 1.633, 19.587], [2.963, 1.376, 23.602], [-0.114, 3.12, 22.712], [0.295, 8.732, 19.568], [6.801, 10.13, 22.059], [8.279, 4.893, 21.684], [2.463, 6.69, 21.83], [8.106, 10.124, 23.782], [-0.115, 6.626, 22.715], [-0.115, 10.124, 22.724], [5.91, 8.38, 22.683], [0.598, 4.873, 24.488], [3.769, 4.839, 21.737], [3.92, 1.394, 21.764], [8.823, 8.273, 19.734], [8.672, 4.935, 19.504], [5.558, 6.451, 18.879], [5.323, 8.294, 18.585], [9.323, 8.378, 23.424], [1.723, 10.214, 19.754], [2.965, 4.88, 23.6], [9.829, 10.741, 18.147], [10.428, 2.182, 15.599], [2.467, 10.155, 21.808], [9.912, 7.339, 15.534], [5.17, 3.285, 15.231], [9.0, 1.083, 16.559], [4.893, 10.158, 21.134], [0.597, 1.378, 24.498], [1.401, 2.998, 20.001], [7.343, 7.338, 15.058], [5.205, 0.743, 14.399], [4.937, 1.262, 17.842], [1.637, 3.125, 23.649], [0.596, 8.372, 24.496], [7.402, 9.851, 19.995], [1.463, 6.806, 19.847], [2.803, 8.406, 20.021], [9.962, 3.476, 20.038], [2.445, 3.089, 21.842], [3.329, 0.574, 12.512], [7.254, 1.8, 15.736], [8.91, 4.647, 15.472], [4.686, 7.007, 15.641], [6.478, 3.05, 17.621], [9.807, 5.416, 17.809], [5.748, 8.247, 14.964], [2.036, 7.615, 15.325], [0.4, 8.758, 16.975], [6.728, 2.706, 13.334], [9.079, 8.512, 13.824], [0.509, 1.089, 13.696], [8.412, 4.318, 13.344], [4.264, 5.351, 17.886], [0.99, 9.284, 13.553], [2.08, 10.225, 17.796], [1.825, 4.645, 15.961], [6.357, 5.292, 13.02], [9.66, 10.138, 15.362], [5.122, 4.164, 13.384], [2.878, 1.644, 17.102]]}, "notes_on_the_results": {"known_limit": "Where our DFT code holds a lanthanide's 4f shell in the core, it uses pslibrary's PAW files with an added f projector. That projector was set by agreement with VASP, so a repeat in VASP isn't wholly independent. "}, "run_times": ["melt and quench of 2 cells with the learned potential PET-MAD, 64 runs (165 atoms): 2,816 to 5,030 s each on 4 vCPUs (AMD EPYC, Intel Xeon).", "r²SCAN relaxation in our DFT code, 128 runs (165 atoms): 167 to 1,316 s each on 16 vCPUs (AMD EPYC, Intel Xeon).", "HSE06 single point in our DFT code, 4 runs (165 atoms): 504 to 948 s each on 16 vCPUs (AMD EPYC, Intel Xeon)."]}